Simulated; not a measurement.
{"formula": "RbI", "space_group": "Fm-3m", "property": "the elastic constants, and the bulk, shear and Young's moduli", "method": {"name": "small strains, starting from the crystal as relaxed in PBE", "program": "our DFT code", "run_in": "PBE", "as_run": ["Our DFT code strained the relaxed crystal, in PBE."], "in_general": "The cell is strained slightly along each independent direction, its atoms are relaxed, and the elastic constants are read from the stresses, in the ground state's own method and magnetic order. The moduli are Hill's means for a dense polycrystal at 0 K. They say how a perfect crystal gives at first, and nothing of when it yields or breaks. Our DFT code, VASP or ABINIT gives the forces and stresses, and our own scripts fit the constants to them. Outside our DFT code they also relax the atoms, and they correct VASP's stress for its cutoff."}, "notes": ["Our DFT code strained the relaxed crystal, in PBE."], "values": {"bulk_modulus_in_GPa": 9, "shear_modulus_in_GPa": 5, "Young's_modulus_in_GPa": 12}, "structure": {"cell": {"a": 7.488}, "sites": [["Rb", "4a", 0, 0, 0], ["I", "4b", 0.5, 0.5, 0.5]], "relaxed_in": "PBE", "starting_structure": "a measured one from the Crystallography Open Database"}, "notes_on_the_results": {"notes": ["Elastic constants in GPa (atoms relaxed under strains of about 1%): C₁₁ = 21.8, C₁₂ = 3.2, C₄₄ = 3.0.", "A polycrystal, by Hill's mean: bulk modulus 9.4 GPa, shear modulus 4.8 GPa, Young's modulus 12.4 GPa, Poisson's ratio 0.28."]}, "run_times": {"this_calculation": ["Our DFT code, PBE relaxation in a fixed cell for the elastic constants, 2 runs (2 atoms, 6×6×6 k-mesh, 1 step): 2 to 6 s each on 4 vCPUs (Intel Xeon)."]}}